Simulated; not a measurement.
{"what": "Modifying a surface, as before an etch: Cl replaced by F, on Si(100)-(2×1), with one Cl on each dimer atom", "coverage": "6 exchanges in the cell, which is 5.1 per nm², or 3/4 for each (1×1) cell of the unreconstructed face", "series": "The coverage changes, through 1, 2, 4, 6 and 8 in the cell.", "method": "Plane-wave PAW DFT in our DFT code, with a smooth cutoff centred on 570 eV, a Γ-centred 3×3 mesh, a dipole correction, and Gaussian smearing of 0.02 eV, extrapolated to zero. Slabs and gases were relaxed in r²SCAN+rVV10. RPBE, rev-vdW-DF2 and HSE06 are single points on the r²SCAN+rVV10 structures and lattice, and of those only rev-vdW-DF2 has dispersion. The cell keeps the untreated lattice, so a modified layer can be strained. Energies have no zero-point, thermal or spin–orbit terms, and none is a barrier. Each slab's energy had a search for lower electronic states, spin-polarised ones included (a lighter one in HSE06). Each gas is the lowest of a few shapes, in each functional's own lowest spin, which needn't be the measured ground state.", "starting_surface": "Cl₈H₁₆Si₅₆, over 118.2 Å². The slab was cut from the bulk crystal, with 7 atomic layers and an H-capped back. The lowest 2 layers and their H are held.", "search": "Basin hopping with short anneals, on the learned potentials PET-MAD-XS and PET-MAD-S (1.6), which have no spin, tried 6,820 structures, with the added atoms on the surface, in its bonds and beneath it. From the lowest, 400 more were tried on another learned potential. The lowest structures on like materials were also tried here, first on a learned potential. The surface's own atoms could move, but none was added or lost beyond the exchange, which fixes only the net composition. A structure didn't count if a molecule had come off, if two like added atoms had bonded, if one lay among the held atoms, or if it stood over 6 Å above the starting top. DFT calculated 20 of them and relaxed 7, with PET-MAD-S choosing the optimiser's steps. The lowest in this cell needn't be the real surface's form, nor one that it can reach.", "known_errors": "This kind's check against measurements passed for structures, and missed for energies and levels. In r²SCAN+rVV10, 25 bond lengths of adatoms on metals, Si and Ge were off by a mean 1.3% (0.03 Å), and the commonest site was right in all 30 layers, though for I on Ni(100) the lowest structure was a rebuilt one, and not the measured overlayer. It overbound H, O, Cl and I on metals by a mean 12% of the bond to the free atom (0.41 eV in 14 cases, against a mark of 8%), and by 28% in the four with a halogen. On those 14, rev-vdW-DF2 erred by 12% and RPBE by 5%. They take the lowest calculated coverage, which can be below the measured one. In r²SCAN+rVV10, eight changes of a work function, ionisation energy or electron affinity were off by a mean 38% (0.51 eV, against a mark of 25%), and 11 of 12 measured signs were right. The largest error was 87% (2.6 eV), for O on diamond, where the search found a rebuilt layer that the real surface needn't have. No binding energy was checked on a semiconductor. Against nine measured enthalpies of reactions among main-group gases, the bare electronic energies were off by a mean 2% (0.16 eV) in r²SCAN+rVV10, 8% in RPBE, 5% in rev-vdW-DF2 and 2% in HSE06. Against four of tungsten's fluorides, which also lack spin–orbit coupling, r²SCAN+rVV10 overbound by a mean 7% (0.9 eV). Removal energies haven't been checked against measurements, and aren't etch rates. They can jump by several eV between coverages, with how well the hole heals. Of about 1,600 whose remaining atoms another calculation also reached, a fifth were over 10% lower with the rest in its lowest known form. RPBE's removal energies can be far below the others'. In one test each on Si, TiN and HfO₂, relaxing the slabs in RPBE at its own volume raised them by 1, 5 and 19% (up to 0.65 eV), which closed under a fifth of that difference. A second search, twice as hard and from another seed, ended over 0.05 eV a cell above or below the first in 3 of 78 plain overlayers, and in 33 of 76 rebuilt layers. Those 33 differed by a median 3% of the mean reaction energy (0.04 eV), and four by over 10%. On the same structures and one k-point, VASP differed from our DFT code by a mean 0.7% in both 173 reaction energies (0.01 eV) and 100 removal energies (0.03 eV).", "lowest_structure_in_r²SCAN+rVV10": "The added atoms lie on the surface, and break none of its back bonds.", "reaction_energies_eV (negative is downhill)": [{"reaction": "Cl(surface) + HF(g) → F(surface) + HCl(g)", "mean_from_the_starting_surface": {"r²SCAN+rVV10": -0.17, "RPBE": -0.25, "rev-vdW-DF2": -0.13, "HSE06": -0.19}, "methods_on_its_sign": "they agree", "mean_from_4_to_6_in_the_cell": {"r²SCAN+rVV10": -0.16, "RPBE": -0.21, "rev-vdW-DF2": -0.13, "HSE06": -0.18}}, {"reaction": "Cl(surface) + 1/2 F₂(g) → F(surface) + 1/2 Cl₂(g)", "mean_from_the_starting_surface": {"r²SCAN+rVV10": -2.02, "RPBE": -2.04, "rev-vdW-DF2": -1.98, "HSE06": -2.12}, "methods_on_its_sign": "they agree"}], "taking_off_an_atom": {"about": "The energy to take one atom of the surface into the gas, alone or with ligands from within 5 Å. PET-MAD-S ranked up to 12 unlike atoms that have enough within that reach, mostly with only their own and the nearest others, and DFT relaxed what the easiest of those left behind. That had no further search, so each value is an upper bound on its reaction's energy in this cell. A lone atom was taken from a modified site. Bonds and moves are net changes, since a like atom can drop into the hole. Only these products were tried.", "from_this_surface": [{"leaves_as": "SiF(g)", "its_unpaired_electrons_in_r²SCAN+rVV10": 1, "energy_eV": {"r²SCAN+rVV10": 6.08, "RPBE": 5.16, "rev-vdW-DF2": 5.56, "HSE06": 5.98}, "methods_on_the_sign": "they agree", "bonds_cut": {"Si–Si": 3}, "its_ligands": "It had 1 of its 1 ligand already.", "atoms_tried": 7, "largest_move_of_the_rest_Å": 1.08}, {"leaves_as": "SiF₂(g)", "its_unpaired_electrons_in_r²SCAN+rVV10": 0, "energy_eV": {"r²SCAN+rVV10": 4.94, "RPBE": 3.75, "rev-vdW-DF2": 4.16, "HSE06": 4.68}, "methods_on_the_sign": "they agree", "bonds_cut": {"Si–Si": 3, "Si–F": 1}, "its_ligands": "It had 1 of its 2 ligands, and took 1 from other atoms.", "atoms_tried": 8, "largest_move_of_the_rest_Å": 0.41}, {"leaves_as": "SiF₄(g)", "its_unpaired_electrons_in_r²SCAN+rVV10": 0, "energy_eV": {"r²SCAN+rVV10": 4.29, "RPBE": 3.36, "rev-vdW-DF2": 3.81, "HSE06": 4.17}, "methods_on_the_sign": "they agree", "bonds_cut": {"Si–Si": 3, "Si–F": 3}, "its_ligands": "It had 1 of its 4 ligands, and took 3 from other atoms.", "atoms_tried": 3, "largest_move_of_the_rest_Å": 0.61}], "from_the_starting_surface": [{"leaves_as": "SiCl(g)", "its_unpaired_electrons_in_r²SCAN+rVV10": 1, "energy_eV": {"r²SCAN+rVV10": 6.22, "RPBE": 5.05, "rev-vdW-DF2": 5.74, "HSE06": 6.0}, "methods_on_the_sign": "they agree", "bonds_cut": {"Si–Si": 3}, "its_ligands": "It had 1 of its 1 ligand already.", "atoms_tried": 2, "largest_move_of_the_rest_Å": 0.6, "with_the_rest_in_its_lowest_known_form": {"about": "Another calculation reached a lower structure of the remaining atoms, from another starting surface on the same held atoms. Getting there from this one may take several hops, which weren't calculated.", "energy_eV": {"r²SCAN+rVV10": 6.12, "RPBE": 5.23, "rev-vdW-DF2": 5.67, "HSE06": 6.02}}}]}, "the_modified_layer": {"about": "All in r²SCAN+rVV10, as means over each group. For the surface's own atoms, two numbers are the values before and after the modification. Bonds are judged by distance. A back bond joins two of the starting surface's atoms, other than H and terminal groups, and counts as broken once it's 25% longer or another atom has gone into it. ICOHP (more negative for a stronger covalent bond, and not a bond energy) and the bond order ICOBI come from our DFT code's own, still provisional projection, and compare only between bonds of the same elements. Bader's charges are left out where their basins are in doubt. Löwdin's depend on the projection, and show only trends.", "added_atoms": [{"atoms": "6 F, bonded to 1 Si", "height_over_those_Å": 1.51, "Bader_charge_e": -0.87, "Löwdin_charge_e": -0.46, "F–Si": {"length_Å": 1.602, "ICOHP_eV": -8.15, "ICOBI": 0.67}}], "lowest_and_highest_added_atom_over_the_starting_top_Å": [-0.43, -0.43], "mean_distance_to_the_nearest_like_added_atom_Å": {"F": 3.63}, "the_surface's_atoms": [{"atoms": "6 Si, bonded to 1 F of the added atoms", "rise_Å": 0.0, "Bader_charge_e": [0.74, 0.9], "change_of_Löwdin_charge_e": 0.33, "back_bonds_an_atom": {"before": 3.0, "kept": 3.0}, "kept_back_bonds": {"to": "Si", "length_Å": [2.377, 2.378], "ICOHP_eV": [-5.29, -5.47], "ICOBI": [0.875, 0.877]}}], "broken_back_bonds_in_the_cell": 0}, "levels_eV": {"about": "The edges are the highest filled and lowest empty levels on the mesh, from the vacuum over the top face. The whole slab's are often states of its untreated back, so the upper half's take only levels with a third or more of their weight above about the starting slab's middle, and can jump by 1 eV or more as a level crosses that share. They are a thin slab's, which may be surface states, and aren't the bulk's ionisation energy or electron affinity.", "edges": {"r²SCAN+rVV10": {"before": {"whole_slab": [-6.19, -4.91], "upper_half": [-6.19, -4.91]}, "after": {"whole_slab": [-6.55, -5.3], "upper_half": [-6.55, -5.3]}}, "HSE06": {"before": {"whole_slab": [-6.52, -4.8], "upper_half": [-6.52, -4.8]}, "after": {"whole_slab": [-6.91, -5.22], "upper_half": [-6.91, -5.22]}}}, "rise_of_the_vacuum_level_over_the_held_atoms'_potential": {"r²SCAN+rVV10": 0.37, "RPBE": 0.36, "rev-vdW-DF2": 0.38, "HSE06": 0.4}}, "other_structures": {"others_that_r²SCAN+rVV10_relaxed_to_within_0.01_to_0.2_eV_a_cell": 1}, "structure": {"about": "Relaxed in r²SCAN+rVV10, in Cartesian Å, and without its 56 deepest atoms.", "cell": [[10.872, 0.0, 0.0], [0.0, 10.872, 0.0], [0.0, 0.0, 30.0]], "added": ["F 8.05 5.55 12.45", "F 2.83 5.32 12.45", "F 5.32 2.83 12.45", "F 5.55 8.04 12.45", "F 2.59 0.12 12.44", "F 8.28 10.75 12.44"], "others": ["Cl 0.01 8.14 12.87", "Cl 10.86 2.73 12.87", "Si 7.66 5.94 10.94", "Si 3.22 4.93 10.94", "Si 4.93 3.22 10.94", "Si 5.94 7.65 10.94", "Si 2.21 0.51 10.94", "Si 8.66 10.36 10.94", "Si 10.37 8.65 10.94", "Si 0.50 2.22 10.94", "Si 4.13 6.74 9.74", "Si 6.74 4.13 9.74", "Si 4.02 1.42 9.74", "Si 6.85 9.45 9.74", "Si 9.45 6.85 9.73", "Si 1.42 4.02 9.73", "Si 9.57 1.30 9.73", "Si 1.30 9.57 9.73"]}, "beyond_DFT": {"method": "The RPA is exact exchange and the random-phase approximation's correlation on PBEsol's orbitals, in our DFT code, as single points without spin on the r²SCAN+rVV10 structures, and rSE adds renormalised single excitations. The slabs have one shifted k-point, or 2×2 where that needed a large correction, and 10 Å or more of vacuum, and the response a cutoff of 200 eV, with our DFT code's own corrections for the mesh and that cutoff. A 2×2 mesh moved three such energies by at most 2%, and six with large corrections by 1 to 22% (about 0.02 eV at most). 400 eV moved three on Si(100) by about 1%. These values haven't been checked against measurements.", "k_mesh": "1×1", "reaction": "Cl(surface) + HF(g) → F(surface) + HCl(g)", "mean_from_the_starting_surface_eV": {"RPA": -0.15, "RPA+rSE": -0.25}}, "run_times": ["r²SCAN+rVV10 relaxation of the starting surface in our DFT code, with other functionals' single points (80 atoms): 514 s on 16 vCPUs (AMD EPYC).", "r²SCAN+rVV10 relaxations of a gas in our DFT code, with other functionals' single points, 8 runs (2 to 5 atoms): 69 to 1,851 s each on 8 vCPUs (AMD EPYC).", "relaxations with the treatment undone, on the learned potential PET-MAD-S (1.6): 135 s on 16 vCPUs (Intel Xeon).", "r²SCAN+rVV10 relaxations of the surfaces that products leave behind, in our DFT code, with other functionals' single points, 4 runs (75 to 78 atoms): 1,920 to 3,592 s each on 16 vCPUs (AMD EPYC, Intel Xeon).", "HSE06 single points in our DFT code, from r²SCAN+rVV10's states, 2 runs (75 to 80 atoms): 56 to 83 s each on one H200.", "basin hopping on the learned potentials PET-MAD-XS and PET-MAD-S (1.6), 2 runs (80 atoms): 961 to 1,136 s each on 16 vCPUs (AMD EPYC).", "random changes to structures, with no calculation, 2 runs: 6 s each on 4 vCPUs (AMD EPYC).", "relaxations with a learned potential, and not DFT, 3 runs (80 atoms): 1 to 15 s each on one shared H100.", "r²SCAN+rVV10 relaxations of a coverage's candidates in our DFT code, with other functionals' single points (80 atoms): 2,205 s on 16 vCPUs (AMD EPYC).", "the RPA on PBEsol's orbitals, in our DFT code, 3 runs (2 to 80 atoms): 10 to 39 s each on one H200.", "the RPA on PBEsol's orbitals, in our DFT code (2 atoms): 12 s on one H100."]}